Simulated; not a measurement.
{"formula": "SrLa3Mn3CrO12", "space_group": "R3", "property": "lattice thermal conductivity", "of": {"temperature_K": 300}, "method": {"name": "the phonons' Boltzmann equation with three-phonon, four-phonon and isotope scattering but none by spins, and wave-like tunnelling between branches, on forces from r²SCAN+U", "program": "The DFT code, phono3py 4.13 and FourPhonon 1.3, with our own scripts for the force constants", "known_error": "In our test of r²SCAN near 300 K on 44 crystals that are bonded in three dimensions, it lay typically 13% above single crystals' measured values and 50% above polycrystals', and one in ten was off by a factor of 2. None of those was a metal or a magnet, or held hydrogen."}, "notes": ["The crystal is taken as perfectly ordered, and any mixing of its elements on one kind of site, as in a solid solution, would usually lower the conductivity, and greatly if their masses differ widely.", "The conductivity is a mean over directions, for the perfect lattice as it is at 0 K, whether or not that survives to this temperature.", "The force constants were fitted to the forces in 92 randomly displaced supercells, with Born charges found by perturbation theory with PBEsol+U, on the crystal as relaxed in that, with a U of 2.8 eV on Cr and 3.9 eV on Mn.", "The forces are those of the ferrimagnetic state that was calculated, at 0 K. Heat that the spins carry is left out, and so is their scattering of phonons. That scattering would lower the lattice's part, above all where the spins are disordered. In our test at 300 K, MnF₂, MnO and MnTe, and NiO and Fe₂O₃ with a U, came out at 0.7 to 1.4 times their measured conductivities, but Cr₂O₃ at 3.4 times.", "The strongest bonds set the cubic forces' share, which says little of a loosely held atom.", "The carriers' medians are weighted by the heat that each mode carries, and that of the free path needn't be the product of the other two. These medians follow whichever modes still carry the heat, so more scattering can raise them.", "Branches are counted from the lowest at each wavevector.", "The phonons' mesh has 441 wavevectors, and a listed mode's share of the heat is that of all its equivalent wavevectors together. The modes nearest Γ also stand for the longer waves that the mesh misses, so their shares, and those of the lowest frequencies, depend on the mesh. The four-phonon rates are sampled at random, so the lifetime and share of a mode that is scattered mostly that way can be far off.", "Tunnelling between branches is in the conductivity, and is left out of the shares of the heat and of the medians.", "An element's sites are numbered in the order in which the structure lists them.", "The heat capacity and the diffusivity too are the vibrations' alone.", "Wavevectors q are in the reciprocal axes of the conventional cell.", "The remaining notes are on the crystal's structure and ground state.", "In our tests on oxides, the gap in r²SCAN with a U missed measured ones by 0.5 eV on average, and was about as often too wide as too narrow.", "r²SCAN+U can choose the wrong magnetic order, or give one to a crystal that really has none."], "values": {"conductivity_W_per_m_K": 2.1, "conductivity_by_axis_W_per_m_K": {"a": 2.0, "b": 2.0, "c": 2.3}, "isotopically_pure_conductivity_W_per_m_K": 2.1, "conductivity_in_100_nm_grains_W_per_m_K": 2.0, "conductivity_by_axis_within_one_100_nm_grain_W_per_m_K": {"a": 1.9, "b": 1.9, "c": 2.1}, "frequency_below_which_heat_is_carried_in_100_nm_grains_cm-1": {"50%": 91, "90%": 385}, "percent_of_heat_by_the_lowest_three_branches_in_100_nm_grains": 43, "lattice_thermal_diffusivity_mm2_per_s": 0.74, "isochoric_heat_capacity_MJ_per_m3_K": 2.85, "heat_carriers": {"median_free_path_nm": 2.8, "median_speed_km_per_s": 2.4, "median_lifetime_ps": 1.4, "percent_of_heat_capacity_that_carries_half_the_heat": 2.8}, "frequency_below_which_heat_is_carried_cm-1": {"50%": 84, "90%": 372}, "percent_of_heat_by_frequency_cm-1": {"0 to 50": 23, "50 to 100": 32, "100 to 150": 6, "150 to 200": 7, "200 to 250": 9, "250 to 300": 7, "300 to 350": 4, "350 to 400": 3, "400 to 450": 2, "450 to 500": 2, "over 500": 4}, "percent_of_heat_by_branch": {"1": 16, "2": 23, "3": 8, "4": 6, "5": 3, "6": 1, "7 to 60": 43}, "modes_that_carry_the_most_heat": [{"branch": 3, "at": "q = (0, 0, 1/3)", "equivalent_wavevectors": 2, "frequency_cm-1": 29, "speed_km_per_s": 6.9, "lifetime_ps": 16, "percent_of_heat": 3.1}, {"branch": 2, "at": "q = (1/7, 0, 1/3)", "equivalent_wavevectors": 6, "frequency_cm-1": 41, "speed_km_per_s": 3.6, "lifetime_ps": 6.2, "percent_of_heat": 2.6}, {"branch": 2, "at": "q = (1/7, 0, 2/3)", "equivalent_wavevectors": 6, "frequency_cm-1": 49, "speed_km_per_s": 3.4, "lifetime_ps": 8.8, "percent_of_heat": 2.5}, {"branch": 2, "at": "q = (1/7, 0, 0)", "equivalent_wavevectors": 6, "frequency_cm-1": 33, "speed_km_per_s": 3.8, "lifetime_ps": 4.3, "percent_of_heat": 2.3}, {"branch": 1, "at": "q = (0, 1/7, 1/3)", "equivalent_wavevectors": 6, "frequency_cm-1": 32, "speed_km_per_s": 3.7, "lifetime_ps": 3.8, "percent_of_heat": 1.6}, {"branch": 1, "at": "q = (1/7, 0, 1/3)", "equivalent_wavevectors": 6, "frequency_cm-1": 37, "speed_km_per_s": 3.6, "lifetime_ps": 3.9, "percent_of_heat": 1.6}, {"branch": 1, "at": "q = (1/7, 0, 0)", "equivalent_wavevectors": 6, "frequency_cm-1": 30, "speed_km_per_s": 3.8, "lifetime_ps": 2.9, "percent_of_heat": 1.5}, {"branch": 2, "at": "q = (0, 1/7, 2/3)", "equivalent_wavevectors": 6, "frequency_cm-1": 45, "speed_km_per_s": 3.5, "lifetime_ps": 5.0, "percent_of_heat": 1.4}], "heat_capacity_weighted_anharmonic_linewidth_percent_of_frequency": 3.2, "cubic_forces_at_classical_thermal_displacements_percent_of_harmonic": 15, "four_phonon_percent_of_heat_carrying_phonons_scattering": 16, "tunnelling_percent_of_conductivity": 33}, "structure": {"cell": {"a": 5.517, "c": 26.697}, "sites": [["Sr", "3a", 0, 0, 0.0002], ["La", "3a", 0, 0, 0.252], ["La", "3a", 0, 0, 0.4993], ["La", "3a", 0, 0, 0.7481], ["Mn", "3a", 0, 0, 0.3752], ["Mn", "3a", 0, 0, 0.6252], ["Mn", "3a", 0, 0, 0.8744], ["Cr", "3a", 0, 0, 0.1249], ["O", "9b", 0.0033, 0.5577, 0.4999], ["O", "9b", 0.0103, 0.5451, 0.0012], ["O", "9b", 0.114, 0.3405, 0.085], ["O", "9b", 0.1169, 0.3399, 0.5806]], "relaxed_in": "r²SCAN+U (U = 1.7 eV on Mn and 1 eV on Cr)", "starting_structure": "a calculated one from the Alexandria database"}, "ground_state": {"method": "r²SCAN+U", "program": "dft", "energy_above_hull_meV_per_atom": 9, "magnetic_order": "ferrimagnetic"}, "notes_on_the_results": {"notes": ["The conductivity would be 15% higher without four-phonon scattering, and 2% lower in the relaxation-time approximation.", "Our own correction for the longest sound waves, which phono3py's mesh samples poorly, gives 4% of the conductivity.", "The grains' walls are taken to scatter every phonon. The conductivity in grains includes 0.69 W/(m K) of tunnelling, which was calculated again with the walls' scattering added to the modes' widths. The values by axis within one grain include tunnelling.", "Tunnelling isn't calculated again for the mean values without four-phonon scattering and with one isotope of each element, but is held at 0.69 W/(m K).", "By the fitted force constants, the lowest optical mode at Γ is 43 cm⁻¹, with 87% of its kinetic energy on O (35% on O1 and 20% on O2) and 11% on La; and the lowest mode of the waves that double the cell, at q = (0, 0, 3/2), is 60 cm⁻¹, moving the atoms mostly perpendicular to c, with 56% of its kinetic energy on La (30% on La2 and 20% on La3) and 23% on O (12% on O1). A mode can be low because its atoms are heavy, so these shares needn't show which atom is held most loosely.", "A separate calculation of its harmonic spectrum, by frozen waves, found no imaginary mode at its own wavevectors."]}, "run_times": {"this_property": ["Drawing of randomly displaced supercells: 3 s on 4 vCPUs (AMD EPYC).", "r²SCAN+U single point, 96 runs (spin-polarised): from 21 s (60 atoms, 2×2×2 k-mesh) to 2.4 min (100 atoms, 18 k-points) on 16 vCPUs, summing to 86 min.", "PBEsol+U single point, 3 runs (20 atoms, spin-polarised): from 14 s (25 k-points, light settings) to 24 s (49 k-points) on 4 vCPUs (AMD EPYC), summing to 53 s.", "PBEsol+U single point, 2 runs (20 atoms, spin-polarised): 21 s (196 k-points) and 23 s (200 k-points) on 16 vCPUs (AMD EPYC).", "PBEsol+U relaxation (20 atoms, 81 k-points, spin-polarised, 7 steps): 26 s on 16 vCPUs (AMD EPYC).", "PBEsol+U search for the lowest filling of the orbitals (20 atoms, 16 k-points, spin-polarised, light settings): 31 s on 4 vCPUs (AMD EPYC).", "PBEsol+U single point with band energies, 3 runs (20 atoms, 196 k-points, spin-polarised): from 32 s (bands at 45 k-points) to 38 s (bands at 101 k-points) on 16 vCPUs (AMD EPYC), summing to 1.8 min.", "PBEsol+U DFPT permittivity and Born charges with their ground state (20 atoms, 196 k-points, further k-points of its own for the field's response, spin-polarised): 3.1 min on 16 vCPUs (AMD EPYC).", "phono3py and FourPhonon, phonon Boltzmann transport with three-phonon scattering and randomly sampled four-phonon processes, after a fit of force constants to given forces (20 atoms, 441 three-phonon q-points): 9.6 min on 16 vCPUs (AMD EPYC).", "Together these used 27 vCPU-hours."]}}